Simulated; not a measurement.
{"formula": "Sr3Au3Al", "space_group": "C2/m", "property": "Mössbauer parameters", "of": {"nucleus": "197Au"}, "method": {"name": "r²SCAN", "program": "dft", "known_error": "Those of linear gold(I) were 11 to 38% too small, and those of square-planar gold(III) up to 1.9 mm/s off, most of all where the measured one is near zero."}, "notes": ["Spin–orbit coupling is left out, which can move the gradients at and beside Au. In our tests it moved some heavy elements' by next to nothing, and Bi's in Bi₂Se₃ by over half.", "The line was fitted to shifts from −1.47 to +2.45 mm/s, so one outside that range may be further off."], "values": {"sites": {"Au1": {"isomer_shift_mm_per_s": null, "quadrupole_splitting_mm_per_s": -1.63, "Vzz_1e21_V_per_m2": -15.0, "asymmetry": 0.37, "Vzz_axis": "along b"}, "Au2": {"isomer_shift_mm_per_s": null, "quadrupole_splitting_mm_per_s": 1.6, "Vzz_1e21_V_per_m2": 14.8, "asymmetry": 0.33, "Vzz_axis": "along b"}, "Au3": {"isomer_shift_mm_per_s": null, "quadrupole_splitting_mm_per_s": -2.73, "Vzz_1e21_V_per_m2": -24.0, "asymmetry": 0.68, "Vzz_axis": "towards a neighbouring Al"}}}, "structure": {"cell": {"a": 11.846, "b": 4.455, "c": 15.591, "beta": 110.67}, "sites": [["Sr", "4i", 0.019, 0, 0.3848], ["Sr", "4i", 0.1019, 0, 0.921], ["Sr", "4i", 0.2431, 0, 0.2326], ["Au", "4i", 0.3549, 0, 0.4551], ["Au", "4i", 0.3876, 0, 0.9217], ["Au", "4i", 0.4522, 0, 0.7543], ["Al", "4i", 0.2602, 0, 0.5881]], "relaxed_in": "r²SCAN", "starting_structure": "a calculated one from the Alexandria database"}, "ground_state": {"method": "r²SCAN", "program": "dft", "energy_above_hull_meV_per_atom": 29, "magnetic_order": "none"}, "notes_on_the_results": {"notes": ["The parameters are for atoms at rest. Velocities are for the γ ray of 77.3 keV. The splitting has the sign of eQVzz, for the ground level's tabulated quadrupole moment Q of +547 mb (Stone, IAEA, INDC(NDS)-0833, 2021). A site's number counts its element's sites in the structure's order.", "At Au1 the isomer shift comes out as +5.77 mm/s.", "At Au2 the isomer shift comes out as +6.40 mm/s.", "At Au3 the isomer shift comes out as +6.20 mm/s.", "By Löwdin's projections in the DFT code, Au1's d orbitals hold 9.61 electrons, and dxy + dx²−y² − (dxz + dyz)/2 − dz² is +0.03, with z along the axis of Vzz; Au2's d orbitals hold 9.71 electrons, and dxy + dx²−y² − (dxz + dyz)/2 − dz² is 0.00, with z along the axis of Vzz; Au3's d orbitals hold 9.68 electrons, and dxy + dx²−y² − (dxz + dyz)/2 − dz² is +0.02, with z along the axis of Vzz. These counts move charge from anions to cations, so they compare only between sites with like neighbours, and to about 0.03 electron. A positive imbalance makes Vzz more positive, but uneven p orbitals, which aren't counted, often outweigh it.", "The isomer shift is against a source in Pt, from the density at the nucleus by a straight line that is fitted to the measured shifts of 12 sites. It misses those by nearly a fifth of their range, so the shift isn't given as a value."]}, "run_times": {"this_property": ["r²SCAN single point with electric field gradients (14 atoms, 540 k-points): 42 s on 16 vCPUs (Intel Xeon).", "r²SCAN single point with electric field gradients on a coarser k-mesh as a check (14 atoms, 288 k-points): 2.9 min on 4 vCPUs (Intel Xeon).", "r²SCAN single point (14 atoms, 288 k-points): 26 s on 16 vCPUs (AMD EPYC).", "Together these used 30 vCPU-minutes."]}}